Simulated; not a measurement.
{"formula": "C16H12N2OS", "space_group": "P-1", "property": "orbital make-up of the electronic states", "method": {"name": "r²SCAN+rVV10, with Löwdin's projections of the states", "program": "our DFT code", "known_error": "In our tests on 61 crystals, our DFT code and VASP agreed within 0.05 eV on a centre and 1 point on a share nine times in ten, but another choice of orbitals often changes a share by 10 to 60% of itself, and typically moves a centre by 0.1 eV, or by 0.3 for an early metal's d and 0.7 for a metal's p."}, "notes": ["Our DFT code projects the states on free atoms' orbitals, made orthogonal by Löwdin's method, and our own script averages over energy, so counts and shares are approximate.", "A shell's centre is the mean energy of the middle 80% of its filled states, over all its element's atoms, and its marks are the means around their 10% and 90% points. Its count includes its share of the bonds, so a formally empty shell has one too.", "Energies are from the valence-band top, and states are counted down to −12 eV. A shell may have gaps between its marks, so its centre is a mean and needn't be a level. Weight in a distant band can pull a mark far out, and the centre too.", "The shares of the highest filled and the lowest empty state are means over any states that are degenerate with them. Those within 0.3 eV can differ, since a flatter band nearby can outweigh that state.", "The rest of the states lies in shells that aren't named, such as most elements' outer s, or in no orbital, as between the atoms.", "The remaining notes are on the crystal's structure and ground state.", "In a crystal of molecules, the gap in r²SCAN+rVV10 was typically 35 to 45% narrower than by G₀W₀ in our tests."], "caution": "Some of these results are doubtful; see the notes after them.", "structure": {"cell": {"a": 7.021, "b": 9.158, "c": 10.39, "alpha": 76.19, "beta": 80.57, "gamma": 88.24}, "sites": [["C", "2i", -0.0063, 0.1036, 0.3387], ["C", "2i", 0.0534, 0.3958, 0.1835], ["C", "2i", 0.0941, 0.2897, 0.6536], ["C", "2i", 0.1291, 0.6498, 0.7456], ["C", "2i", 0.1589, 0.7964, 0.6684], ["C", "2i", 0.1775, 0.3419, 0.5201], ["C", "2i", 0.1777, 0.1515, 0.2706], ["C", "2i", 0.2087, 0.2976, 0.192], ["C", "2i", 0.2138, 0.243, 0.7492], ["C", "2i", 0.2378, 0.8556, -0.0026], ["C", "2i", 0.2437, 0.953, 0.0824], ["C", "2i", 0.3357, 0.7227, 0.0139], ["C", "2i", 0.3777, 0.3462, 0.4878], ["C", "2i", 0.3552, 0.9159, 0.1826], ["C", "2i", 0.4117, 0.2533, 0.7054], ["C", "2i", 0.4522, 0.6802, 0.1166], ["H", "2i", 0.0282, 1.0108, 0.602], ["H", "2i", 0.0617, 0.7141, 0.3176], ["H", "2i", 0.0763, 0.5096, 0.1223], ["H", "2i", 0.0893, 0.3793, 0.4424], ["H", "2i", 0.1546, 0.8868, 0.9156], ["H", "2i", 0.1645, 0.0569, 0.0706], ["H", "2i", 0.1568, 0.2032, 0.8548], ["H", "2i", 0.2471, 0.5708, 0.7519], ["H", "2i", 0.3, 0.8325, 0.612], ["H", "2i", 0.3312, 0.6452, 0.9505], ["H", "2i", 0.3514, 0.3357, 0.14], ["H", "2i", 0.4471, 0.3882, 0.3844], ["O", "2i", 0.456, 0.4374, 0.8585], ["N", "2i", 0.4608, 0.7865, 0.196], ["N", "2i", 0.4948, 0.3038, 0.5792], ["S", "2i", 0.3735, 0.0263, 0.297]], "relaxed_in": "r²SCAN+rVV10", "starting_structure": "a measured one from the Crystallography Open Database"}, "values": {"filled_shells": {"C 2p": {"electrons_per_atom": 2.7, "centre_eV": -5.18, "lower_mark_eV": -9.6, "upper_mark_eV": -1.5}, "H 1s": {"electrons_per_atom": 0.7, "centre_eV": -6.17, "lower_mark_eV": -10.0, "upper_mark_eV": -3.5}, "O 2p": {"electrons_per_atom": 4.7, "centre_eV": -3.19, "lower_mark_eV": -6.6, "upper_mark_eV": -0.8}, "N 2p": {"electrons_per_atom": 3.4, "centre_eV": -5.04, "lower_mark_eV": -10.9, "upper_mark_eV": -1.3}, "S 3p": {"electrons_per_atom": 3.9, "centre_eV": -3.35, "lower_mark_eV": -7.4, "upper_mark_eV": -0.6}}, "shares_within_0.3_eV_of_the_valence_band_top_percent": {"C 2p": 57, "S 3p": 22, "O 2p": 16, "N 2p": 3, "the rest": 2}, "shares_within_0.3_eV_of_the_conduction_band_bottom_percent": {"C 2p": 72, "N 2p": 15, "S 3p": 3, "O 2p": 3, "H 1s": 1, "the rest": 7}, "shares_of_the_highest_filled_state_percent": {"C 2p": 55, "S 3p": 29, "O 2p": 13, "N 2p": 1, "the rest": 1}, "shares_of_the_lowest_empty_state_percent": {"C 2p": 71, "N 2p": 13, "S 3p": 6, "H 1s": 2, "O 2p": 1, "the rest": 8}}, "ground_state": {"method": "r²SCAN+rVV10", "program": "our DFT code", "energy_above_hull_meV_per_atom": 235, "magnetic_order": "none"}, "notes_on_the_results": {"notes": ["What a shell has below the lowest energy that is counted, as in the 2s bands of N, O and F, is left out, so its count can be short. That limit may run through a band here, so the marks and centres of H 1s and N 2p may depend on it.", "The remaining notes are on the crystal's structure and ground state.", "Its volume ends 5% smaller than in the measured structure from which it began. The calculation leaves out thermal and zero-point expansion."]}, "run_times": {"this_property": ["Our DFT code, r²SCAN+rVV10 single point with density of states (64 atoms, 36 k-points, 336-point k-mesh for the density of states): 5.8 min on 16 vCPUs (Intel Xeon)."]}}